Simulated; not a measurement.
{"material": "amorphous BeSiO₃ on 4H-SiC", "family": "amorphous insulators on GaN and silicon carbide", "design": {"channel": "4H-SiC", "host": "Be", "guest": "Si", "share": 0.5, "nitrogen": 0}, "what": "one cell of amorphous BeSiO₃", "formula": "Be26O78Si26", "method": "Quenched from the melt with the learned potential PET-MAD, which also gave the vibrations, and relaxed with its cell in r²SCAN (our DFT code). The gap with vibrations is from one snapshot, so its difference from the gap at rest is noisy. A gap is at Γ. It passes over one filled level for every 20 anions, and up to as many empty ones that are spread over fewer than ten atoms. The optical permittivity is from r²SCAN in VASP.", "check_against_measurements": {"summary": "Barriers for holes were compared with 18 photoemission values from three groups, mostly of simple oxides on GaN. A change of insulator within one group's values was 0.63 eV off, against 1.03 eV for predicting no change, but among the metal oxides alone it was hardly better than predicting no change. Barriers for electrons failed the same check (1.6 eV off, no better than no change), and oxynitrides, the interface's own dipole and the other properties are unchecked.", "properties": {"barrier for holes": {"bar": "missed, with an error in a change of 0.63 eV, where 0.5 was allowed and predicting no change gives 1.03", "least_change_taken_as_resolved": "0.65 eV"}}, "failed": {"barrier for electrons": "an error in a change of 1.63 eV, against a bar of 0.50 and 1.60 for predicting no change"}}, "known_limit": "Against 12 measured cases on GaN and SiC, ten of this method's conduction edges were within about 0.8 eV, as often high as low. MgO's was about 3 eV too low, and that of an oxide of Al and Ti 1.5 eV too high. So a change in the barrier for electrons between insulators was no better than predicting none.", "caveats": ["By our own rule, a cell is partly crystallised if its cations' strongest Bragg peak is over half a perfect crystal's. Glassy ones have 0.15 to 0.4 of it, and some lie between.", "The hybrid's gaps of these glasses can miss those of real films by about 2 eV either way. Silica's is 9.9 eV against a measured 8.9 (Afanas'ev and Stesmans, 2000), and MgO's barriers on GaN are 2.3 eV for holes and 0.1 for electrons, against a measured 1.2 and 2.8 (Supardan and colleagues, 2019)."], "quench_ps": 14.4, "partly_crystallised": false, "density_g_cm3": 2.312, "optical_permittivity_zz": 2.337, "gap_ev": {"r2scan": 5.47, "hse06": 6.609, "dielectric_dependent_pbe0": 9.184, "dielectric_dependent_pbe0_with_vibrations": 8.999}, "cations": {"Be": {"anions_around": 3.308, "median_bond_angstrom": 1.579}, "Si": {"anions_around": 4.0, "median_bond_angstrom": 1.625}}, "largest_force_left_ev_angstrom": 0.041, "structure_from_learned_potential": {"lattice_angstrom": [[11.722, 0.0, 0.0], [0.0, 11.722, 0.0], [0.0, 0.0, 11.722]], "sites_fractional": [["O", 0.3881, 0.2392, 0.8551], ["O", 0.0675, 0.0992, 0.0658], ["O", 0.4124, 0.7265, 0.2241], ["O", 0.9764, 0.4524, 0.8025], ["Be", 0.6347, 0.2203, 0.3971], ["O", 0.2168, 0.9358, 0.6114], ["O", 0.3442, 0.918, 0.2874], ["O", 0.3421, 0.0638, 0.9297], ["O", 0.3816, 0.8658, 0.8603], ["Be", 0.2144, 0.6027, 0.6099], ["Si", 0.1368, 0.2217, 0.1007], ["Si", 0.1511, 0.1971, 0.3538], ["Si", 0.9092, 0.5916, 0.1377], ["Si", 0.494, 0.3558, 0.5457], ["Be", 0.4168, 0.7413, 0.5976], ["Be", 0.5096, 0.0717, 0.6153], ["O", 0.3415, 0.6387, 0.6535], ["O", 0.1047, 0.2519, 0.2316], ["Be", 0.8698, 0.3457, 0.1401], ["Be", 0.3563, 0.6073, 0.0058], ["O", 0.765, 0.7708, 0.6613], ["O", 0.1884, 0.5178, 0.5025], ["O", 0.3239, 0.6425, 0.8898], ["O", 0.0536, 0.2959, 0.0153], ["Be", 0.7315, 0.4085, 0.5288], ["Si", 0.507, 0.2029, 0.1892], ["O", 0.6616, 0.0809, 0.3773], ["O", 0.568, 0.9075, 0.2311], ["O", 0.8109, 0.9943, 0.7736], ["O", 0.4078, 0.0747, 0.5263], ["O", 0.058, 0.1176, 0.4224], ["Be", 0.8227, 0.3042, 0.3645], ["O", 0.3753, 0.4137, 0.524], ["O", 0.1773, 0.5559, 0.7379], ["Si", 0.9288, 0.1503, 0.4514], ["Si", 0.2153, 0.958, 0.2983], ["O", 0.848, 0.0555, 0.5093], ["Si", 0.4883, 0.897, 0.7755], ["O", 0.6113, 0.8964, 0.84], ["O", 0.231, 0.0937, 0.3112], ["Be", 0.3373, 0.1885, 0.9673], ["Si", 0.9143, 0.0845, 0.7705], ["O", 0.1457, 0.715, 0.5376], ["O", 0.3536, 0.5119, 0.2525], ["O", 0.626, 0.2578, 0.2536], ["O", 0.7915, 0.5857, 0.7905], ["Be", 0.8698, 0.2883, 0.6236], ["O", 0.6152, 0.6836, 0.509], ["Si", 0.3142, 0.5755, 0.7743], ["O", 0.2024, 0.6591, 0.3213], ["O", 0.0311, 0.0412, 0.724], ["O", 0.4615, 0.0313, 0.7359], ["Si", 0.6711, 0.3817, 0.2068], ["O", 0.5567, 0.1327, 0.0825], ["Si", 0.4413, 0.8654, 0.2066], ["O", 0.1603, 0.8906, 0.4046], ["O", 0.8711, 0.2171, 0.1106], ["Be", 0.3122, 0.0394, 0.6084], ["O", 0.9182, 0.456, 0.0833], ["O", 0.7827, 0.0166, 0.1982], ["Be", 0.8393, 0.1349, 0.2115], ["Be", 0.9224, 0.7674, 0.9776], ["O", 0.7714, 0.5221, 0.4554], ["O", 0.1117, 0.5159, 0.961], ["O", 0.8523, 0.2, 0.7173], ["O", 0.857, 0.6798, 0.0518], ["O", 0.501, 0.2999, 0.6747], ["Si", 0.0816, 0.9562, 0.0685], ["Be", 0.2568, 0.4007, 0.4791], ["O", 0.8018, 0.3799, 0.2531], ["O", 0.6357, 0.0824, 0.5988], ["Be", 0.4384, 0.145, 0.4176], ["Si", 0.1276, 0.6193, 0.431], ["O", 0.2077, 0.2937, 0.427], ["O", 0.2583, 0.1058, 0.7105], ["O", 0.8431, 0.5985, 0.2576], ["Si", 0.7448, 0.9157, 0.8649], ["Si", 0.4546, 0.4619, 0.1697], ["O", 0.7368, 0.9869, 0.9882], ["Be", 0.6429, 0.5631, 0.4915], ["Be", 0.0225, 0.4235, 0.0024], ["Be", 0.8114, 0.2273, 0.8471], ["O", 0.3969, 0.8946, 0.0772], ["O", 0.559, 0.3833, 0.8793], ["O", 0.492, 0.8127, 0.6722], ["O", 0.3737, 0.4526, 0.7828], ["Si", 0.4541, 0.3441, 0.7966], ["O", 0.0563, 0.7318, 0.9631], ["O", 0.3496, 0.7919, 0.4982], ["O", 0.1855, 0.9212, 0.983], ["Be", 0.8259, 0.9633, 0.0857], ["Si", 0.2238, 0.8362, 0.514], ["O", 0.265, 0.2254, 0.0653], ["Be", 0.663, 0.9919, 0.2668], ["Si", 0.3248, 0.9323, 0.967], ["O", 0.9965, 0.5895, 0.4111], ["O", 0.58, 0.4797, 0.2356], ["O", 0.5983, 0.4491, 0.541], ["Si", 0.3054, 0.6406, 0.2313], ["O", 0.0466, 0.6122, 0.1547], ["Si", 0.7215, 0.7691, 0.5328], ["O", 0.9348, 0.2717, 0.5148], ["O", 0.8217, 0.8002, 0.8771], ["O", 0.7284, 0.2984, 0.4518], ["O", 0.9135, 0.1481, 0.8976], ["O", 0.7875, 0.3676, 0.8658], ["O", 0.1288, 0.9269, 0.1943], ["O", 0.6873, 0.3766, 0.0685], ["O", 0.2506, 0.6463, 0.0952], ["Be", 0.6552, 0.0994, 0.0036], ["Be", 0.154, 0.0282, 0.6939], ["Be", 0.0864, 0.5157, 0.8237], ["O", 0.6922, 0.1989, 0.919], ["Si", 0.6702, 0.3354, 0.9384], ["O", 0.446, 0.5311, 0.0536], ["O", 0.4496, 0.3248, 0.1493], ["O", 0.4448, 0.1356, 0.2866], ["O", 0.8113, 0.4051, 0.6475], ["O", 0.6899, 0.8942, 0.4851], ["O", 0.8743, 0.1869, 0.3269], ["O", 0.8282, 0.7333, 0.4458], ["O", 0.9494, 0.9135, 0.0481], ["Be", 0.3599, 0.1082, 0.797], ["Be", 0.9601, 0.1859, 0.0134], ["O", 0.5157, 0.252, 0.4547], ["Si", 0.843, 0.4646, 0.7714], ["Be", 0.7928, 0.7134, 0.7715], ["Si", 0.8595, 0.6115, 0.3941], ["Si", 0.7095, 0.028, 0.4997], ["Si", 0.1167, 0.6366, 0.0374]]}, "structure_after_r2scan": {"lattice_angstrom": [[11.497, -0.087, 0.078], [-0.087, 11.795, -0.056], [0.078, -0.056, 11.719]], "sites_fractional": [["O", 0.3893, 0.2365, 0.8606], ["O", 0.0653, 0.0979, 0.0685], ["O", 0.417, 0.7247, 0.2218], ["O", 0.9823, 0.4546, 0.7908], ["Be", 0.6345, 0.2232, 0.3984], ["O", 0.2286, 0.9302, 0.6165], ["O", 0.3384, 0.9159, 0.2707], ["O", 0.3481, 0.0596, 0.9349], ["O", 0.3698, 0.866, 0.8502], ["Be", 0.2265, 0.6027, 0.6049], ["Si", 0.138, 0.22, 0.102], ["Si", 0.1526, 0.196, 0.3492], ["Si", 0.9077, 0.5914, 0.137], ["Si", 0.4887, 0.3545, 0.5506], ["Be", 0.4467, 0.7349, 0.5778], ["Be", 0.5113, 0.0838, 0.6191], ["O", 0.3597, 0.6325, 0.6442], ["O", 0.1022, 0.2541, 0.2317], ["Be", 0.8736, 0.3457, 0.141], ["Be", 0.3657, 0.6057, 0.0021], ["O", 0.7563, 0.7626, 0.661], ["O", 0.1867, 0.5191, 0.4957], ["O", 0.3454, 0.6409, 0.8837], ["O", 0.0582, 0.295, 0.0153], ["Be", 0.7297, 0.4126, 0.5312], ["Si", 0.5033, 0.2038, 0.1923], ["O", 0.659, 0.0821, 0.3795], ["O", 0.5698, 0.9083, 0.2296], ["O", 0.8062, 0.9921, 0.7743], ["O", 0.4088, 0.0793, 0.5301], ["O", 0.0596, 0.1159, 0.4204], ["Be", 0.824, 0.3064, 0.3627], ["O", 0.3683, 0.4111, 0.5333], ["O", 0.1867, 0.5618, 0.7345], ["Si", 0.9293, 0.1502, 0.4509], ["Si", 0.2103, 0.9567, 0.2966], ["O", 0.8478, 0.0522, 0.5059], ["Si", 0.4838, 0.8976, 0.7709], ["O", 0.6035, 0.8955, 0.8435], ["O", 0.2277, 0.0924, 0.299], ["Be", 0.3465, 0.1828, 0.9748], ["Si", 0.9132, 0.0818, 0.7694], ["O", 0.1571, 0.7157, 0.5393], ["O", 0.3484, 0.5135, 0.2524], ["O", 0.6268, 0.2574, 0.2535], ["O", 0.7917, 0.5836, 0.792], ["Be", 0.8687, 0.2866, 0.6251], ["O", 0.5914, 0.6851, 0.5165], ["Si", 0.3277, 0.5755, 0.7674], ["O", 0.1994, 0.6643, 0.3182], ["O", 0.0289, 0.033, 0.7199], ["O", 0.4604, 0.0326, 0.7351], ["Si", 0.6711, 0.3821, 0.208], ["O", 0.549, 0.1358, 0.0814], ["Si", 0.4434, 0.8619, 0.1993], ["O", 0.1678, 0.8935, 0.4109], ["O", 0.87, 0.2186, 0.1102], ["Be", 0.3192, 0.0374, 0.6183], ["O", 0.9215, 0.4558, 0.0837], ["O", 0.7827, 0.0195, 0.1985], ["Be", 0.8398, 0.1376, 0.2114], ["Be", 0.9191, 0.7643, 0.9762], ["O", 0.7636, 0.5313, 0.4618], ["O", 0.1156, 0.5164, 0.9573], ["O", 0.853, 0.1976, 0.7182], ["O", 0.8532, 0.6766, 0.0517], ["O", 0.4979, 0.292, 0.6755], ["Si", 0.0768, 0.9556, 0.0736], ["Be", 0.2531, 0.4011, 0.4773], ["O", 0.8044, 0.3815, 0.2535], ["O", 0.6396, 0.0967, 0.6007], ["Be", 0.4363, 0.1474, 0.4206], ["Si", 0.1275, 0.6246, 0.4319], ["O", 0.2133, 0.2916, 0.4217], ["O", 0.2562, 0.1029, 0.7181], ["O", 0.8418, 0.5988, 0.259], ["Si", 0.7395, 0.9142, 0.8671], ["Si", 0.4536, 0.4621, 0.1728], ["O", 0.732, 0.9878, 0.9895], ["Be", 0.6322, 0.5651, 0.5007], ["Be", 0.0299, 0.4224, 0.0055], ["Be", 0.814, 0.2269, 0.8476], ["O", 0.4065, 0.8824, 0.0663], ["O", 0.5622, 0.3833, 0.8768], ["O", 0.4963, 0.8188, 0.665], ["O", 0.3736, 0.4476, 0.7811], ["Si", 0.4538, 0.3409, 0.7982], ["O", 0.056, 0.7297, 0.9585], ["O", 0.3639, 0.7898, 0.4885], ["O", 0.1854, 0.9193, 0.992], ["Be", 0.8213, 0.963, 0.0857], ["Si", 0.2384, 0.8357, 0.5138], ["O", 0.2699, 0.2204, 0.0704], ["Be", 0.6622, 0.9952, 0.2677], ["Si", 0.3259, 0.9279, 0.9659], ["O", 0.9902, 0.6059, 0.4197], ["O", 0.5801, 0.4795, 0.2404], ["O", 0.5935, 0.4501, 0.5498], ["Si", 0.3046, 0.6418, 0.2279], ["O", 0.0472, 0.6156, 0.1517], ["Si", 0.705, 0.7725, 0.5367], ["O", 0.938, 0.2686, 0.5182], ["O", 0.8156, 0.7988, 0.8776], ["O", 0.7289, 0.305, 0.4512], ["O", 0.9153, 0.1462, 0.8968], ["O", 0.7937, 0.3671, 0.8671], ["O", 0.1127, 0.9238, 0.2017], ["O", 0.6861, 0.3777, 0.0694], ["O", 0.2545, 0.6474, 0.0898], ["Be", 0.6509, 0.1008, 0.0033], ["Be", 0.1554, 0.0205, 0.6952], ["Be", 0.0932, 0.5171, 0.8185], ["O", 0.6917, 0.1998, 0.9202], ["Si", 0.6722, 0.336, 0.939], ["O", 0.4491, 0.5266, 0.055], ["O", 0.446, 0.3253, 0.1571], ["O", 0.4426, 0.1349, 0.2904], ["O", 0.8088, 0.4027, 0.648], ["O", 0.6741, 0.8988, 0.4978], ["O", 0.8744, 0.1894, 0.3278], ["O", 0.8057, 0.7403, 0.4387], ["O", 0.9441, 0.9109, 0.0465], ["Be", 0.3586, 0.107, 0.803], ["Be", 0.9602, 0.1849, 0.0129], ["O", 0.5131, 0.2565, 0.4543], ["Si", 0.8457, 0.4645, 0.7696], ["Be", 0.7869, 0.7102, 0.7727], ["Si", 0.8515, 0.6198, 0.3952], ["Si", 0.7056, 0.0312, 0.5016], ["Si", 0.1185, 0.6378, 0.0329]]}, "run_times": ["r²SCAN and HSE06 on the channel's crystal in our DFT code (8 atoms): 8 s on 16 vCPUs (Intel Xeon).", "melt, quench and vibrations of the glass with PET-MAD, 6 runs (130 atoms): 3,384 to 3,526 s each on 4 vCPUs (AMD EPYC).", "r²SCAN relaxation of the glass in our DFT code, 6 runs (130 atoms): 120 to 765 s each on 16 vCPUs (AMD EPYC, Intel Xeon).", "levels of the glass in our DFT code, once with HSE06 and twice with dielectric-dependent PBE0, 6 runs (130 atoms): 273 to 659 s each on 16 vCPUs (AMD EPYC, Intel Xeon).", "melt and quench of the insulator on the channel with PET-MAD, 10 runs (300 atoms): 1,298 to 2,126 s each on 16 vCPUs (AMD EPYC).", "r²SCAN relaxation of the stack in our DFT code, 10 runs (396 atoms): 150 to 310 s each on 16 vCPUs (AMD EPYC, Intel Xeon)."]}